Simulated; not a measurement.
{"material": "amorphous Ga₃₁In₂₉Sn₂₁Zn₁₉ oxide", "nominal_atomic_percent": {"Ga": 12.35, "In": 11.55, "O": 60.16, "Sn": 8.37, "Zn": 7.57}, "how_its_cells_were_made": "The learned potential PET-MAD-S 1.6 cooled 6 melts of about 100 atoms (starting temperature 3400 to 4200 K) at 75 to 92 K/ps, with its pressure corrected to DFT's, to 45% of their starting temperature, and then to 300 K in a few ps. VASP, in r²SCAN+rVV10 without spin, then relaxed each glass's atoms and volume at 0 K. Springs kept the hot anions from pairing. So fast a quench leaves more disorder than a real glass has, and the composition may really crystallise or unmix.", "cell": "Number 3 of 6. One cell's values scatter about the glass's.", "atoms_in_the_cell": {"Ga": 12, "In": 12, "O": 60, "Sn": 8, "Zn": 8}, "structure": {"method": "A learned potential's quench, last relaxed in r²SCAN+rVV10 by our DFT code.", "cubic_cell_side_angstrom": 10.675, "positions_angstrom": {"Ga": [[9.69, 10.17, 4.15], [1.7, 1.62, 4.97], [9.94, 7.74, 2.33], [5.46, 8.53, 9.76], [0.71, 2.26, 7.91], [0.37, 10.66, 1.35], [7.88, 6.98, 10.54], [8.54, 1.25, 6.87], [5.79, 4.16, 0.45], [8.39, 9.16, 7.16], [2.29, 9.36, 4.41], [7.94, 1.38, 1.41]], "In": [[2.75, 7.65, 7.66], [6.5, 0.94, 4.33], [7.94, 4.73, 2.63], [5.16, 9.68, 6.91], [2.12, 4.6, 6.02], [5.84, 5.75, 7.8], [6.99, 9.14, 2.18], [8.01, 3.59, 9.04], [1.87, 5.72, 2.87], [2.78, 4.62, 9.27], [5.53, 1.37, 9.85], [4.4, 7.32, 4.53]], "O": [[2.68, 0.4, 3.91], [3.73, 1.02, 0.57], [1.37, 4.06, 10.67], [2.26, 9.57, 8.14], [8.76, 8.58, 0.79], [0.02, 9.48, 2.67], [9.16, 10.41, 5.94], [4.82, 7.53, 8.28], [8.61, 8.39, 3.66], [10.66, 1.11, 4.1], [6.2, 7.7, 0.63], [9.5, 2.4, 7.94], [7.81, 4.97, 7.43], [6.3, 2.65, 8.27], [5.84, 4.75, 2.22], [8.2, 5.38, 4.53], [0.85, 3.41, 4.76], [3.58, 8.72, 5.86], [3.3, 6.28, 1.35], [3.23, 2.77, 5.5], [9.85, 9.26, 8.42], [1.18, 1.08, 6.64], [8.08, 0.24, 2.98], [5.46, 10.03, 3.27], [2.23, 6.67, 9.43], [2.8, 3.69, 2.67], [5.27, 2.08, 3.03], [9.06, 7.47, 6.34], [5.11, 10.18, 8.91], [1.35, 3.95, 7.83], [7.74, 0.12, 8.16], [2.85, 8.04, 3.28], [1.48, 6.51, 6.51], [6.87, 2.61, 0.33], [3.73, 1.69, 8.53], [7.89, 2.13, 5.44], [0.61, 7.0, 1.08], [0.21, 6.75, 3.64], [1.15, 1.29, 9.42], [6.89, 8.97, 6.02], [5.64, 3.67, 5.45], [3.84, 8.96, 10.64], [9.44, 6.28, 9.59], [4.19, 3.68, 10.51], [8.62, 2.79, 2.54], [4.08, 4.58, 7.58], [9.36, 3.65, 10.56], [5.86, 6.49, 5.85], [0.7, 9.25, 5.33], [8.73, 6.16, 1.42], [0.93, 1.75, 1.62], [6.69, 5.33, 9.93], [5.3, 0.86, 6.07], [1.45, 9.68, 0.25], [0.06, 4.57, 2.27], [7.39, 8.27, 9.1], [9.49, 0.67, 0.4], [6.15, 7.35, 3.33], [6.94, 10.67, 0.39], [3.41, 5.44, 4.46]], "Sn": [[4.39, 3.65, 3.86], [7.49, 7.24, 4.94], [8.55, 9.91, 9.88], [10.44, 5.27, 0.36], [4.7, 2.57, 6.97], [10.58, 2.8, 3.09], [2.81, 0.06, 9.65], [2.33, 7.8, 0.43]], "Zn": [[9.25, 6.29, 7.77], [2.79, 2.78, 1.0], [0.17, 7.38, 5.39], [0.08, 2.36, 10.57], [7.55, 3.99, 5.72], [0.57, 10.0, 7.19], [4.11, 0.49, 2.48], [5.11, 6.61, 1.79]]}}, "density": {"method": "The volume that VASP's r²SCAN+rVV10 gave after the learned potential's quench.", "known_error": "It was 4% from the measured density (root mean square) in 45 oxide glasses and dense films.", "g_per_cm3": 6.34}, "thermal_conductivity": {"method": "Calculated by the harmonic theory of Allen and Feldman, in r²SCAN+rVV10 without spin, by our plane-wave PAW DFT code. That relaxed the cell's atoms again at its volume, to 0.003 eV/Å, and found its force constants by perturbation theory, at 500 eV and Γ. They were interpolated to 4×4×4 wavevectors, with the long-ranged forces of the Born charges. A mode's diffusivity sums its couplings to the others by the heat flux, and we gave that sum's delta function a Gaussian's standard deviation of 1 meV, which is four spacings of the lower half of the modes. The modes have Bose–Einstein statistics, and the structure is frozen at every temperature. Anharmonicity, the long free paths of sound waves, any electrons' heat and a film's interfaces are left out.", "known_error": "It usually reads low, and it failed its check on films. For about 55 bulk oxide glasses at room temperature, it gave a median 0.8 of the measured value, and 0.65 to 1.1 for eight in ten. About a quarter of those were measured as diffusivities, which we multiplied by our own heat capacities. For 19 oxide and nitride films the median was 0.8 too, but that range was 0.5 to 1.6, and it predicted the changes between one laboratory's films no better than assuming none. In–Zn and In–Ga–Zn oxides read 0.45 to 0.75, and no oxide of Hf or Zr could be checked. Other temperatures are nearly unchecked, and the cold values can be much lower still, as Si₃N₄'s was at 100 K.", "at_300_k_w_per_m_k": 0.81, "along_x_y_and_z_at_300_k_w_per_m_k": [0.725, 0.884, 0.822], "by_temperature_w_per_m_k": {"100 K": 0.447, "150 K": 0.594, "200 K": 0.694, "250 K": 0.763, "300 K": 0.81, "400 K": 0.868, "500 K": 0.899, "600 K": 0.918}}, "dielectric_response": {"method": "Perturbation theory in r²SCAN+rVV10 by our DFT code, on a shifted 2×2×2 mesh, with the ions' part from the harmonic modes at Γ. One soft mode can dominate that part in a cell.", "known_error": "These weren't themselves checked against measurements. In 356 oxide cells both constants were a median 2% above those of a method in VASP, whose static constant erred by about 25% against measured oxides. That one was 1.6 to 1.8 times too high for five of nine films with much La or Zr, and only 0.4 to 0.6 of the four highest measured constants, those of Nb₂O₅, SrTa₂O₆, LaLuO₃ and a bismuth borate.", "electronic_dielectric_constant": 4.24, "static_dielectric_constant": 14.4, "mean_born_charges_e": {"Ga": 3.07, "In": 3.25, "O": -2.09, "Sn": 4.04, "Zn": 2.18}}, "run_times": ["r²SCAN+rVV10 relaxation, perturbation theory with a field and Allen–Feldman sums in our DFT code (100 atoms): 561 s on 16 vCPUs (AMD EPYC)."]}